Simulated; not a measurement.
{"formula": "Rb3Sr2PaSe6", "space_group": "C2/m", "property": "refractive index and optical absorption", "method": {"name": "r²SCAN+rVV10 by independent particles, moved to HSE06's gap, without excitons, local fields, phonons or spin–orbit coupling", "program": "dft", "known_error": "In our tests on 54 crystals with direct gaps over 1.2 eV, it missed the refractive index measured below the gap by 3% on average, while Abbe numbers were about a quarter too high, and absorption near the edge was often only half the measured."}, "notes": ["If p, d or f levels of Pa form a band edge, spin–orbit coupling mixes them, which can brighten a weak or forbidden transition, though not one that parity forbids, and can shrink the spread between polarisations. r²SCAN+rVV10 misplaces the f levels of Pa, so the transitions from or to them are unreliable.", "The onsets share the error of HSE06's gap. In our three tests on gaps that end in an empty f level, HSE06 without spin–orbit coupling lay 0 to 1.1 eV above the measured optical gap.", "Coordinates of k are in the reciprocal axes of the conventional cell.", "The remaining notes are on the crystal's structure and ground state.", "Few compounds of Pa have been made, so a missing competing phase is likelier than usual.", "The gap in r²SCAN+rVV10 is typically 20 to 30% too narrow, by our tests.", "With spin–orbit coupling a gap in r²SCAN+rVV10 is usually too narrow, so it needn't be nearer the real one than the gap without."], "caution": "Some of these results are doubtful; see the notes after them.", "values": {"refractive_index_at_long_wavelengths": 2.13, "electronic_permittivity": 4.53, "refractive_index_at_589_nm": 2.25, "refractive_index_at_589_nm_by_polarisation": {"perpendicular to the ab plane": 2.2, "along b": 2.27, "along a": 2.28}, "birefringence_at_long_wavelengths": 0.053, "birefringence_at_589_nm": 0.074, "abbe_number": 11, "onset_of_direct_absorption_at_1_per_μm_eV": 3.24, "onset_above_band_gap_eV": 0.25, "onset_of_direct_absorption_at_10_per_μm_eV": 3.3, "direct_absorption_at_589_nm_per_μm": 0, "efficiency_of_an_ideal_solar_cell_0.5_μm_thick_by_direct_absorption_percent": 3.3}, "structure": {"cell": {"a": 7.632, "b": 13.194, "c": 8.248, "beta": 107.95}, "sites": [["Rb", "2a", 0, 0, 0], ["Rb", "4g", 0, 0.3256, 0], ["Sr", "4h", 0, 0.1658, 0.5], ["Pa", "2d", 0, 0.5, 0.5], ["Se", "4i", 0.2668, 0, 0.7048], ["Se", "8j", 0.2191, 0.3482, 0.7023]], "relaxed_in": "r²SCAN+rVV10", "starting_structure": "a calculated one from the Alexandria database"}, "ground_state": {"method": "r²SCAN+rVV10", "program": "dft", "energy_above_hull_meV_per_atom": 0, "magnetic_order": "none"}, "notes_on_the_results": {"notes": ["Every transition is moved up by 1.00 eV, which makes the least direct gap 2.99 eV, as in HSE06. That is also its band gap.", "The transition across r²SCAN+rVV10's least direct gap, at the zone-boundary point k = (0, 1, 0.5), is weak: its Kane energy 2|p|²/m is 0.02 eV, as a mean over polarisations. The first transition at that point whose mean Kane energy is 1 eV or more lies 2.19 eV higher.", "Some polarisation reaches 1 per μm at 3.03 eV, and at 3.28 eV all of them do, a spread of 0.25 eV. The first polarisation lies along a and the last perpendicular to the ab plane, 90° apart. In between, the strongest absorption falls back to 0.19 per μm, at 3.18 eV.", "Up to 10 eV, the mean ε₂, smoothed by 0.1 eV, has peaks of 3.7 at 3.7 eV, 6.9 at 5.4 eV and 5.5 at 8.4 eV.", "Sunlight (AM1.5G) offers 1.9 mA/cm² above the band gap of 2.99 eV, of which a film 500 nm thick on a mirror, with no reflection at its front, absorbs 1.3. With only the radiative loss of a perfect absorber with that gap, a film's efficiency would be 3.3%.", "Spin–orbit coupling, which is left out, narrows the least direct gap by 0.14 eV, and may move the onsets by as much."]}, "run_times": {"this_property": ["HSE06 single point with band energies (12 atoms, 3×3×3 k-mesh, bands at 7 k-points): 4.0 min on 16 vCPUs (Intel Xeon).", "r²SCAN+rVV10 single point with independent-particle optics (12 atoms, 45 k-points, 169 bands, k·p interpolation between the k-points): 2.0 min on 4 vCPUs (Intel Xeon).", "r²SCAN+rVV10 single point with independent-particle optics (12 atoms, 45 k-points, 1 k-point for the optics, 46 empty bands): 78 s on 4 vCPUs (Intel Xeon).", "Together these used 78 vCPU-minutes."]}}